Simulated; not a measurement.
{"formula": "CdAlBiTe", "space_group": "R3m", "property": "orbital make-up of the electronic states", "method": {"name": "r²SCAN+rVV10, with Löwdin's projections of the states", "program": "our DFT code", "known_error": "In our tests on 61 crystals, our DFT code and VASP agreed within 0.05 eV on a centre and 1 point on a share nine times in ten, but another choice of orbitals often changes a share by 10 to 60% of itself, and typically moves a centre by 0.1 eV, or by 0.3 for an early metal's d and 0.7 for a metal's p."}, "notes": ["Our DFT code projects the states on free atoms' orbitals, made orthogonal by Löwdin's method, and our own script averages over energy, so counts and shares are approximate.", "A shell's centre is the mean energy of the middle 80% of its filled states, over all its element's atoms, and its marks are the means around their 10% and 90% points. Its count includes its share of the bonds, so a formally empty shell has one too.", "In our tests against measurement (in arXiv:1505.05245 and arXiv:2007.11150), r²SCAN put the d states of Zn and Cd 1.6 to 3.2 eV too high.", "Energies are from the valence-band top, and states are counted down to −17 eV. A shell may have gaps between its marks, so its centre is a mean and needn't be a level. Weight in a distant band can pull a mark far out, and the centre too.", "The shares of the highest filled and the lowest empty state are means over any states that are degenerate with them. Those within 0.3 eV can differ, since a flatter band nearby can outweigh that state.", "These states are calculated without spin–orbit coupling, which would split Bi 6p and Te 5p, and could mix or swap the make-up of the band edges.", "The remaining notes are on the crystal's structure and ground state.", "Without spin–orbit coupling, the gap in r²SCAN+rVV10 of a compound of Pb, Bi or Po can be far wider than the real one, as it is in PbTe and Bi₂Te₃.", "With spin–orbit coupling a gap in r²SCAN+rVV10 is usually too narrow, so it needn't be nearer the real one than the gap without."], "caution": "Some of these results are doubtful; see the notes after them.", "structure": {"cell": {"a": 4.522, "c": 22.387}, "sites": [["Cd", "3a", 0, 0, 0], ["Al", "3a", 0, 0, 0.4989], ["Bi", "3a", 0, 0, 0.1271], ["Te", "3a", 0, 0, 0.6175]], "relaxed_in": "r²SCAN+rVV10", "starting_structure": "a calculated one, made by putting other elements into a structure from the Materials Project or the Crystallography Open Database and relaxing it with the learned potential PET-OMat"}, "values": {"filled_shells": {"Cd 4d": {"electrons_per_atom": 10.0, "centre_eV": -8.76, "lower_mark_eV": -8.9, "upper_mark_eV": -8.5}, "Al 3p": {"electrons_per_atom": 1.8, "centre_eV": null, "lower_mark_eV": null, "upper_mark_eV": -1.0}, "Bi 6s": {"electrons_per_atom": 1.6, "centre_eV": -10.76, "lower_mark_eV": -11.3, "upper_mark_eV": -7.7}, "Bi 6p": {"electrons_per_atom": 3.7, "centre_eV": -2.1, "lower_mark_eV": -5.0, "upper_mark_eV": -0.7}, "Te 5s": {"electrons_per_atom": 1.8, "centre_eV": -11.46, "lower_mark_eV": -11.9, "upper_mark_eV": -7.6}, "Te 5p": {"electrons_per_atom": 4.9, "centre_eV": -2.74, "lower_mark_eV": -5.0, "upper_mark_eV": -1.1}}, "shares_within_0.3_eV_of_the_valence_band_top_percent": {"Bi 6p": 61, "Te 5p": 21, "Al 3p": 14, "Cd 4d": 1, "the rest": 3}, "shares_within_0.3_eV_of_the_conduction_band_bottom_percent": {"Bi 6s": 20, "Bi 6p": 8, "Te 5s": 6, "Al 3p": 5, "Te 5p": 5, "the rest": 58}, "shares_of_the_highest_filled_state_percent": {"Bi 6p": 63, "Te 5p": 21, "Al 3p": 13, "Cd 4d": 1, "the rest": 2}, "shares_of_the_lowest_empty_state_percent": {"Bi 6s": 23, "Te 5s": 7, "Al 3p": 3, "Te 5p": 1, "the rest": 66}}, "ground_state": {"method": "r²SCAN+rVV10", "program": "our DFT code", "energy_above_hull_meV_per_atom": 13, "magnetic_order": "none"}, "notes_on_the_results": {"notes": ["Part of Al 3p lies far down, among the s bands, which pull its lower mark down to −11.1 eV, and can pull its centre too, which comes out at −3.95 eV, so neither is given as a value.", "At the conduction-band bottom the band is so light that few k-points lie near it, so the shares within 0.3 eV of it may be off by 10 points.", "The rest of the states lies in shells that aren't named, such as most elements' outer s, or in no orbital, as between the atoms. At the conduction-band bottom it is so large that the named shells are a poor description. Most metals' empty p shells aren't projected on, so their neighbours' counts and shares take in part of that weight."]}, "run_times": {"this_property": ["Our DFT code, r²SCAN+rVV10 single point with density of states (4 atoms, 8×8×8 k-mesh, 14×14×14 k-mesh for the density of states): 12 s on 16 vCPUs (AMD EPYC)."]}}